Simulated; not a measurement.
{"formula": "CaAgAl3", "space_group": "I4mm", "property": "optical response and colour of a metal", "method": {"name": "r²SCAN", "program": "dft", "known_error": "In our tests on 21 metals, its reflectance near 633 nm missed the measured one by 4 percentage points in the median, but by 19 to 28 in copper, TiN and AuAl₂, and in an earlier test by 38 in VN."}, "notes": ["The spectrum is that of independent particles, without local fields or spin–orbit coupling. The free electrons' damping isn't calculated, but taken as 0.1 eV. The transitions between bands are smeared by 0.1 eV, and their lifetimes, which would smooth peaks and dips, are left out.", "A reflectance is a flat surface's at normal incidence, and the colour is that of its mirror reflection in daylight. They and ε are means over polarisations. The film is free-standing and has that mean ε, and the sunlight is AM1.5G. The sphere is far smaller than the wavelength, and a value for a range is a mean over photon energy. The dip is the lowest clear local minimum from 390 to 750 nm, and its place is only rough.", "r²SCAN puts the filled d bands of Ag too high, so any transitions from them begin too low, in a true metal by some tenths of an eV.", "The lowest plasmon is taken as the first energy at which ε₁ rises through zero with an ε₂ under 2, or under 5 if that zero is sharp. The strongest peak of energy loss can lie far higher. Over 8 eV ε₁ often grazes zero, so the plasmon can be many eV wide, and another zero could have counted. Its energy hasn't been tested against measurement."], "values": {"unscreened_plasma_energy_of_free_electrons_eV": 5.4, "least_unscreened_plasma_energy_over_polarisations_eV": 4.92, "polarisation_of_plasmon_and_onset": "across c", "lowest_plasmon_eV": 12.7, "interband_onset_eV": null, "reflectance_percent": {"450 nm": 58, "550 nm": 55, "633 nm": 58, "650 nm": 57}, "permittivity_at_633_nm": {"ε1": -0.08, "ε2": 26}, "dip_in_reflectance": {"wavelength_nm": 520, "reflectance_percent": 53}, "interband_ε2": {"0.5 eV": 33, "0.75 eV": 15, "1 eV": 17, "1.25 eV": 22, "1.5 eV": 20, "2 eV": 25, "3 eV": 21, "5 eV": 3.6}, "plasmonic_quality_−ε1/ε2_at_633_nm": 0.0, "colour_CIELAB": {"L*": 80, "a*": 4, "b*": -2, "C*": 4}, "sunlight_absorbed_by_an_opaque_piece_percent": 40, "daylight_through_a_10_nm_film_percent": 21, "width_of_hyperbolic_range_eV": 0.0, "absorption_of_a_small_sphere_in_water_um2_per_um3": {"400 to 700 nm": 12, "700 to 1350 nm": 6.2}, "mean_interband_ε2_from_800_to_2500_nm": 20}, "structure": {"cell": {"a": 4.157, "c": 11.825}, "sites": [["Ca", "2a", 0, 0, 0], ["Ag", "2a", 0, 0, 0.3919], ["Al", "2a", 0, 0, 0.61], ["Al", "4b", 0, 0.5, 0.2519]], "relaxed_in": "r²SCAN", "starting_structure": "a guess, made by putting other elements into another crystal's structure, and relaxing or resizing it with learned potentials"}, "ground_state": {"method": "r²SCAN", "program": "dft", "energy_above_hull_meV_per_atom": 3, "magnetic_order": "none"}, "notes_on_the_results": {"notes": ["The free electrons' plasma energy is 5.40 eV (5.6 across c and 4.9 along c). The plasmon is given for light polarised across c, where the crystal conducts best. That polarisation's ε₁ first rises through zero at 1.69 eV, but with an ε₂ of 25 that is too damped to count as a plasmon. The lowest zero that is sharp, or has little loss, is the plasmon at 12.70 eV.", "Up to 8 eV, the mean ε₂ of the transitions between bands has a local peak of 26 at 1.9 eV. For light polarised across c, the ε₂ of the transitions between bands is already over 1 at 0.3 eV, the lowest energy that is looked at, so no onset is given. A clear window, in which it stays under 1 just above the plasmon, is looked for only where the plasmon lies under 5 eV.", "At 633 nm, by axis, ε is −4.9 + 28i across c and 9.6 + 22i along c. Depending on the polarisation, it reflects 62% across c and 51% along c, a contrast of 11 points.", "The absorption of a small sphere of it in water has no strong, clear peak between 0.5 and 5 eV, but rises to 120 μm² per μm³ by 5 eV. The sphere's plasmon needs ε₁ near −3.5 and a small ε₂.", "From 1.86 eV to 2.61 eV, ε₁ is negative for one polarisation and positive for another, and that is the widest of several such stretches. But to count as hyperbolic it has to be larger in size than ε₂ in both, and no such range is 0.05 eV wide. Within that stretch it comes nearest at 2.09 eV, where ε is −7.5 + 23i across c and 7.5 + 22i along c."]}, "run_times": {"this_property": ["r²SCAN single point with independent-particle optics (5 atoms, 576 k-points, 35 empty bands): 1.9 min on 4 vCPUs (AMD EPYC)."]}}